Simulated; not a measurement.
{"formula": "KAg2AsO4", "space_group": "I-42m", "property": "phonon spectrum", "method": {"name": "harmonic phonons by finite displacements in r²SCAN", "program": "Our DFT code for the forces and phonopy 4.13 for the interpolation, with our own scripts for the force constants and sums", "known_error": "In our tests of r²SCAN, 11 of 136 crystals with a measured structure had an imaginary mode, and in 7 crystals whose lowest mode was at 20i to 73i cm⁻¹, VASP's lay within 9 cm⁻¹ of it."}, "notes": ["The force constants are from frozen waves at 4 distinct wavevectors, on a superlattice that is at least 10 Å across.", "The LO–TO splitting is from Born charges and ε∞ found by perturbation theory in our DFT code with r²SCAN.", "The optical frequencies at Γ are without the shift of the longitudinal modes.", "The zone's boundary is listed only where a wave doubles the cell.", "The dispersion's lines are in the reciprocal axes of the conventional cell, and run from Γ up to the wave that doubles the primitive cell. A point with * is interpolated, which is least sure for the lowest branches, and can make a real mode imaginary. At ζ = 0 the longitudinal modes have their shift for that direction.", "A negative frequency is an imaginary one.", "Wavevectors q are in the reciprocal axes of the conventional cell.", "The remaining notes are on the crystal's structure and ground state.", "r²SCAN puts Cu's and Ag's filled d levels too high, so such a compound's gap is typically 0.8 to 1.5 eV too narrow, and can close."], "caution": "Some of these results are doubtful; see the notes after them.", "structure": {"cell": {"a": 5.936, "c": 6.942}, "sites": [["K", "2a", 0, 0, 0], ["Ag", "4d", 0, 0.5, 0.25], ["As", "2b", 0, 0, 0.5], ["O", "8i", 0.1668, 0.1668, 0.6394]], "relaxed_in": "r²SCAN", "starting_structure": "a measured one from the Crystallography Open Database"}, "values": {"has_imaginary_modes": true, "most_imaginary_frequency_cm-1": -42, "most_imaginary_at": "q = (1/2, 1/2, 0)", "highest_frequency_cm-1": 811, "optical_frequencies_at_gamma_cm-1": [-36, 52, 93, 93, 112, 112, 119, 119, 167, 211, 211, 286, 332, 348, 374, 410, 410, 742, 768, 768, 772], "highest_longitudinal_frequency_at_gamma_cm-1": 811, "frequencies_at_zone_boundary_cm-1": {"q = (1/2, 1/2, 0)": [-42, 31, 59, 66, 86, 89, 93, 116, 117, 124, 133, 150, 180, 206, 292, 294, 354, 400, 410, 440, 768, 768, 776, 787], "q = (1/2, 0, 1/2)": [-16, 5, 58, 64, 78, 94, 101, 104, 120, 126, 129, 161, 178, 212, 285, 292, 359, 397, 421, 432, 756, 772, 774, 796], "q = (0, 0, 1)": [17, 41, 53, 53, 86, 86, 100, 100, 115, 118, 118, 169, 211, 214, 214, 302, 361, 418, 418, 439, 769, 774, 774, 797]}, "dispersion_cm-1": {"(ζ, 0, 0)": {"ζ = 0": [-36, 0, 0, 0, 52, 93, 97, 112, 112, 119, 142, 167, 211, 220, 286, 332, 348, 374, 410, 455, 742, 768, 772, 811], "ζ = 1/4*": [-38, 15, 30, 51, 64, 96, 99, 107, 110, 118, 139, 169, 201, 212, 287, 321, 348, 383, 408, 454, 747, 771, 773, 804], "ζ = 1/3*": [-38, 23, 31, 55, 81, 95, 102, 104, 109, 117, 137, 170, 190, 212, 288, 312, 349, 388, 408, 453, 751, 773, 773, 799], "ζ = 1/2*": [-34, 24, 41, 63, 91, 99, 100, 106, 109, 118, 131, 172, 177, 212, 287, 291, 352, 398, 409, 451, 759, 773, 780, 789], "ζ = 3/4*": [15, 20, 55, 72, 74, 88, 99, 105, 109, 120, 122, 171, 199, 212, 240, 298, 358, 412, 415, 444, 769, 770, 779, 791], "ζ = 1": [17, 41, 53, 53, 86, 86, 100, 100, 115, 118, 118, 169, 211, 214, 214, 302, 361, 418, 418, 439, 769, 774, 774, 797]}, "(ζ, ζ, 0)": {"ζ = 0": [-36, 0, 0, 0, 52, 93, 97, 112, 112, 119, 142, 167, 211, 220, 286, 332, 348, 374, 410, 455, 742, 768, 772, 811], "ζ = 1/8*": [-38, 20, 24, 42, 52, 93, 101, 108, 112, 119, 138, 169, 203, 218, 287, 327, 348, 378, 410, 453, 745, 768, 772, 808], "ζ = 1/4*": [-41, 29, 46, 55, 78, 90, 98, 110, 113, 120, 129, 173, 182, 214, 289, 313, 350, 388, 410, 448, 752, 768, 773, 802], "ζ = 3/8*": [-42, 30, 62, 63, 81, 92, 92, 114, 121, 123, 125, 161, 178, 208, 291, 300, 352, 397, 410, 442, 762, 768, 774, 793], "ζ = 5/12*": [-42, 30, 62, 64, 82, 91, 93, 115, 119, 123, 130, 155, 179, 207, 292, 297, 353, 398, 410, 441, 765, 768, 775, 790], "ζ = 1/2": [-42, 31, 59, 66, 86, 89, 93, 116, 117, 124, 133, 150, 180, 206, 292, 294, 354, 400, 410, 440, 768, 768, 776, 787]}, "(0, 0, ζ)": {"ζ = 0": [-36, 0, 0, 0, 81, 93, 93, 112, 112, 119, 119, 196, 211, 211, 286, 332, 374, 378, 410, 410, 768, 768, 772, 792], "ζ = 1/4*": [-32, 20, 20, 32, 88, 88, 91, 107, 107, 126, 126, 186, 211, 211, 287, 307, 377, 392, 411, 411, 769, 769, 773, 791], "ζ = 1/2*": [-22, 40, 40, 41, 80, 80, 104, 104, 119, 128, 128, 163, 211, 211, 265, 292, 373, 413, 413, 415, 771, 771, 772, 791], "ζ = 3/4*": [8, 40, 51, 51, 81, 81, 101, 101, 122, 122, 125, 160, 213, 213, 227, 298, 366, 416, 416, 433, 770, 773, 773, 795], "ζ = 1": [17, 41, 53, 53, 86, 86, 100, 100, 115, 118, 118, 169, 211, 214, 214, 302, 361, 418, 418, 439, 769, 774, 774, 797]}}, "density_of_states": {"bin_width_cm-1": 50, "percent_of_modes": [6, 18, 18, 8, 5, 7, 1, 6, 10, 0, 0, 0, 0, 0, 0, 16, 0], "percent_imaginary": 4.2}, "mean_frequency_cm-1": null, "zero_point_energy_meV_per_atom": null, "vibrational_entropy_J_per_K_mol_atoms": null, "isochoric_heat_capacity_J_per_K_mol_atoms": null}, "ground_state": {"method": "r²SCAN", "program": "our DFT code", "energy_above_hull_meV_per_atom": 0, "magnetic_order": "none"}, "notes_on_the_results": {"notes": ["There are imaginary modes at 3 of the 4 wavevectors that were calculated. The lowest calculated mode is 42i cm⁻¹ at q = (1/2, 1/2, 0). It has 93% of its kinetic energy on Ag, and moves the atoms mostly along c. Ag moves furthest. So the crystal would distort at 0 K, unless zero-point motion prevents it. Heat can make such a structure stable, which harmonic phonons can't show.", "The sums over the modes don't count as values, since they need every mode to be real. With every imaginary mode, which is 4.2% of all, taken as a real one of the same size, the sums over the zone give a mean frequency of 281 cm⁻¹, a zero-point energy of 52.3 meV per atom, and at 298 K an entropy of 31.5 and a heat capacity of 20.5 J/(K·mol of atoms). The lowest gap in the spectrum runs from 332 to 348 cm⁻¹."]}, "run_times": {"this_property": ["Our DFT code, r²SCAN single point (8 atoms, 8×8×8 k-mesh): 21 s on 4 vCPUs (AMD EPYC).", "Our DFT code, r²SCAN single point, 34 runs: from 14 s (8 atoms, 8×8×8 k-mesh) to 32 s (16 atoms, 256 k-points) on 16 vCPUs (AMD EPYC), summing to 14 min.", "Our DFT code, r²SCAN DFPT permittivity and Born charges with their ground state (8 atoms, 5×5×5 k-mesh, further k-points of its own for the field's response): 45 s on 4 vCPUs (AMD EPYC).", "phonopy, phonon spectrum and thermal properties from given force constants (8 atoms): 3 s on 4 vCPUs (AMD EPYC).", "phonopy, phonon density of states from given force constants (8 atoms): 2 s on 4 vCPUs (AMD EPYC).", "phonopy, phonon dispersion from given force constants (8 atoms): 2 s on 4 vCPUs (AMD EPYC).", "Together these used 3.8 vCPU-hours."]}}